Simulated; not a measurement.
{"material": "amorphous Ge₆Te₈₃Se₁₁", "nominal_atomic_percent": {"Ge": 6.0, "Se": 11.0, "Te": 83.0}, "how_its_cells_were_made": "A learned potential (a NEP) cooled 6 melts of about 100 atoms (starting temperature 1200 K) at 0.7 K/ps, under 0.3 GPa, and another, PET-MAD, annealed them. VASP, in r²SCAN+rVV10 without spin, then relaxed each glass's atoms and volume at 0 K. The melts were cooled under a load, which was chosen to bring six trial glasses near their measured densities. So fast a quench leaves more disorder than a real glass has, and the composition may really crystallise or unmix.", "cell": "Number 2 of 6. One cell's values scatter about the glass's.", "atoms_in_the_cell": {"Ge": 6, "Se": 11, "Te": 83}, "structure": {"method": "A learned potential's quench, last relaxed in r²SCAN+rVV10 by our DFT code.", "cubic_cell_side_angstrom": 15.294, "positions_angstrom": {"Ge": [[10.2, 12.46, 0.74], [11.44, 10.7, 11.33], [4.8, 1.75, 13.65], [9.82, 13.75, 12.56], [7.83, 1.64, 12.78], [15.17, 8.88, 10.56]], "Se": [[0.21, 9.32, 12.86], [5.86, 2.27, 11.54], [1.14, 0.05, 8.14], [6.04, 6.93, 6.36], [11.89, 13.05, 11.61], [9.22, 0.39, 11.3], [10.0, 14.57, 14.77], [1.47, 9.75, 9.0], [6.68, 0.56, 14.59], [8.19, 11.97, 12.28], [15.24, 6.53, 10.24]], "Te": [[6.56, 2.1, 3.55], [12.88, 9.63, 9.44], [11.09, 8.82, 3.36], [7.34, 3.88, 0.52], [0.67, 5.2, 4.63], [5.71, 10.9, 6.69], [4.89, 5.31, 12.1], [0.5, 14.12, 5.77], [11.22, 13.37, 3.09], [8.2, 7.66, 12.68], [5.72, 14.52, 7.07], [1.64, 10.3, 4.46], [10.75, 7.14, 7.09], [10.95, 9.52, 13.7], [7.49, 12.28, 0.5], [9.25, 11.51, 4.38], [9.27, 0.25, 3.34], [2.18, 13.57, 9.6], [7.69, 9.1, 6.3], [9.1, 10.83, 10.15], [11.61, 6.35, 12.16], [6.01, 3.27, 6.1], [2.53, 0.53, 13.32], [0.01, 12.55, 11.0], [3.57, 8.02, 9.38], [3.33, 7.27, 1.29], [5.36, 11.02, 9.4], [13.57, 0.09, 13.65], [6.15, 9.42, 13.03], [2.74, 12.47, 5.9], [5.39, 5.54, 9.34], [1.55, 3.63, 14.14], [6.36, 13.76, 9.67], [8.92, 5.17, 6.44], [3.33, 10.07, 0.42], [12.45, 11.41, 15.11], [1.05, 7.57, 2.76], [4.22, 3.88, 15.09], [3.67, 7.74, 6.51], [11.03, 3.89, 11.06], [13.7, 0.74, 10.91], [11.39, 1.85, 7.69], [0.2, 13.29, 13.58], [13.53, 14.86, 1.75], [6.8, 6.62, 0.46], [4.46, 10.9, 2.82], [0.12, 3.12, 6.69], [4.03, 13.52, 12.62], [1.54, 1.3, 4.35], [0.63, 6.81, 13.38], [2.49, 3.82, 3.05], [6.29, 6.61, 3.25], [13.57, 10.74, 2.82], [8.35, 4.79, 9.8], [0.11, 12.99, 2.53], [14.33, 10.22, 5.52], [14.83, 3.2, 10.88], [9.19, 3.69, 13.63], [9.57, 8.2, 1.14], [8.68, 5.11, 3.66], [11.14, 10.95, 6.41], [10.77, 1.93, 1.76], [14.9, 7.21, 7.69], [4.21, 1.62, 7.33], [13.01, 5.31, 7.07], [7.01, 9.93, 1.99], [12.85, 6.65, 3.21], [8.82, 0.98, 7.3], [11.89, 13.41, 7.34], [5.35, 14.91, 3.62], [12.25, 3.26, 3.75], [4.42, 12.87, 15.26], [2.19, 2.61, 10.31], [9.19, 13.63, 8.22], [2.33, 4.23, 8.02], [12.68, 1.04, 5.35], [3.78, 7.77, 12.73], [11.89, 5.62, 14.88], [14.19, 7.11, 0.72], [2.97, 15.29, 2.3], [0.09, 3.32, 1.2], [8.98, 7.48, 9.93], [13.15, 3.05, 14.6]]}}, "density": {"method": "The volume that VASP's r²SCAN+rVV10 gave after the learned potential's quench.", "known_error": "It was about 4% under the measured density in 32 chalcogenide glasses and films.", "g_per_cm3": 5.52}, "thermal_conductivity": {"method": "Calculated by the harmonic theory of Allen and Feldman, in r²SCAN+rVV10 without spin, by our plane-wave PAW DFT code. That relaxed the cell's atoms again at its volume, to 0.003 eV/Å, and found its force constants by perturbation theory, at 300 eV and Γ. They were interpolated to 4×4×4 wavevectors. The long-ranged forces of the Born charges are left out in this cell, where the filled and empty levels at that k-point, which may be a defect's, lie within 0.5 eV, and the levels there are smeared by 0.05 eV. A mode's diffusivity sums its couplings to the others by the heat flux, and we gave that sum's delta function a Gaussian's standard deviation of 0.25 meV, which is four spacings of the lower half of the modes. The modes have Bose–Einstein statistics, and the structure is frozen at every temperature. Anharmonicity, the long free paths of sound waves, any electrons' heat and a film's interfaces are left out.", "known_error": "It usually reads low, and it failed its check on changes. For about 35 chalcogenide glasses and films at room temperature, it gave a median of about 0.75 of the measured value, and 0.6 to 1.15 for eight in ten. Most bulk selenides read about 0.7, as did Ge₂Sb₂Te₅, the best-measured film, while one laboratory's films and two Te-rich glasses mostly read high. It followed the changes among bulk Ge–Ga–Se glasses, but among like tellurides it did worse than assuming none. Other temperatures are unchecked, and many such glasses soften or crystallise below 600 K.", "cautions": ["Some of these results are doubtful; see the notes after them."], "at_300_k_w_per_m_k": 0.135, "along_x_y_and_z_at_300_k_w_per_m_k": [0.143, 0.134, 0.127], "by_temperature_w_per_m_k": {"100 K": 0.129, "150 K": 0.133, "200 K": 0.134, "250 K": 0.135, "300 K": 0.135, "400 K": 0.135, "500 K": 0.135, "600 K": 0.136}, "notes_on_the_results": {"cautions": ["In this cell, some interpolated modes away from Γ are imaginary, and are left out."]}}, "run_times": ["r²SCAN+rVV10 relaxation, perturbation theory and Allen–Feldman sums in our DFT code (100 atoms): 3,029 s on 16 vCPUs (AMD EPYC)."]}